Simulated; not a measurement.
{"formula": "SbAt3Cl8", "space_group": "P-1", "property": "electric field gradients and quadrupole couplings", "method": {"name": "r²SCAN+rVV10", "program": "dft", "known_error": "In our tests on 74 crystals, 83 quadrupole couplings of various elements lay typically 10% from the measured ones, and within 25% four times in five, though small ones can be far off."}, "notes": ["The gradients are for atoms at rest. Vzz is the tensor's principal value of largest size. A coupling is the size of eQVzz/h, for the isotope's tabulated quadrupole moment Q (Stone, IAEA, INDC(NDS)-0833, 2021). A site's number counts its element's sites in the structure's order.", "Spin–orbit coupling is left out, which can move the gradients at and beside Sb and At. In our tests it moved some heavy elements' by next to nothing, and Bi's in Bi₂Se₃ by over half.", "We haven't compared a gradient at At1 and At2 with measurement, so the known error doesn't cover it.", "The remaining notes are on the crystal's structure and ground state.", "Nearly all the compounds of At from which the hull is built are copies of like elements' compounds, so a missing competing phase is likelier than usual.", "Spin–orbit coupling, left out unless a result names it, is strong in At. In our r²SCAN tests it raised four astatides' formation energies by 0.2 eV per At atom, lowered KAtF₄'s by as much, and narrowed the astatides' gaps by up to 0.9 eV.", "The ground state's two gaps alone don't show whether spin–orbit coupling has inverted the bands.", "With spin–orbit coupling a gap in r²SCAN+rVV10 is usually too narrow, unless the bands are inverted, so it needn't be nearer the real one than the gap without."], "caution": "The crystal's structure or ground state is in some doubt; see the notes after the results.", "structure": {"cell": {"a": 7.101, "b": 7.053, "c": 7.784, "alpha": 86.91, "beta": 97.64, "gamma": 96.15}, "sites": [["Sb", "1a", 0, 0, 0], ["At", "1g", 0, 0.5, 0.5], ["At", "2i", 0.3477, 0.7332, 0.6878], ["Cl", "2i", 0.1156, 0.0373, 0.2957], ["Cl", "2i", 0.1773, 0.7162, 1.0008], ["Cl", "2i", 0.2703, 0.2013, 0.924], ["Cl", "2i", 0.4891, 0.2498, 0.574]], "relaxed_in": "r²SCAN+rVV10", "starting_structure": "a guess, made by putting other elements into another crystal's structure, with its cell estimated from like compounds, by learned potentials and a fit to DFT's volumes"}, "values": {"sites": {"Sb": {"Vzz_1e21_V_per_m2": 11.5, "asymmetry": 0.38, "isotope": "121Sb", "quadrupole_coupling_size_MHz": 151, "highest_NQR_line_MHz": 44.2}, "At1": {"Vzz_1e21_V_per_m2": 333, "asymmetry": 0.11}, "At2": {"Vzz_1e21_V_per_m2": 315, "asymmetry": 0.73}, "Cl1": {"Vzz_1e21_V_per_m2": 27.0, "asymmetry": 0.05, "Vzz_axis": "towards a neighbouring Sb", "isotope": "35Cl", "quadrupole_coupling_size_MHz": 53.4, "highest_NQR_line_MHz": 26.7}, "Cl2": {"Vzz_1e21_V_per_m2": 18.3, "asymmetry": 0.78, "Vzz_axis": "towards a neighbouring Sb", "isotope": "35Cl", "quadrupole_coupling_size_MHz": 36.2, "highest_NQR_line_MHz": 19.9}, "Cl3": {"Vzz_1e21_V_per_m2": 25.4, "asymmetry": 0.06, "Vzz_axis": "towards a neighbouring Sb", "isotope": "35Cl", "quadrupole_coupling_size_MHz": 50.2, "highest_NQR_line_MHz": 25.1}, "Cl4": {"Vzz_1e21_V_per_m2": 32.7, "asymmetry": 0.06, "Vzz_axis": "towards a neighbouring At", "isotope": "35Cl", "quadrupole_coupling_size_MHz": 64.6, "highest_NQR_line_MHz": 32.3}}}, "ground_state": {"method": "r²SCAN+rVV10", "program": "dft", "energy_above_hull_meV_per_atom": 5, "magnetic_order": "none"}, "notes_on_the_results": {"notes": ["By Löwdin's projections, Cl1's p orbital along the axis of Vzz holds 1.48 electrons, and the two across it 1.95 each on average; Cl3's p orbital along the axis of Vzz holds 1.51 electrons, and the two across it 1.95 each on average; Cl4's p orbital along the axis of Vzz holds 1.41 electrons, and the two across it 1.97 each on average. These counts move charge from anions to cations, so they compare only between sites with like neighbours, and to about 0.03 electron. In our tests such counts followed large changes of a gradient, but not always those of about 10%.", "The remaining notes are on the crystal's structure and ground state.", "At its size, the gap in r²SCAN+rVV10 is typically 20 to 40% too narrow, by our tests, and can be under half the real one."]}, "run_times": {"this_property": ["r²SCAN+rVV10 single point with electric field gradients (12 atoms, 120 k-points): 8 s on 16 vCPUs (AMD EPYC).", "r²SCAN+rVV10 single point (12 atoms, 120 k-points): 18 s on 16 vCPUs (Intel Xeon).", "Together these used 6.9 vCPU-minutes."]}}